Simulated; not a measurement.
{"formula": "Au3SnP7", "space_group": "P2_1/m", "property": "band gap under pressure", "method": {"name": "r²SCAN, from cells of slightly less and more volume with the shape and atoms relaxed, at 0 K", "program": "dft", "known_error": "In our tests of r²SCAN on nine mostly stiff crystals without moments, the gap's dE/d ln V was on average 1.0 eV from the measured one and its dE/dP 7 meV per GPa, though a soft crystal's error per GPa can be many times that."}, "notes": ["The slopes leave out spin–orbit coupling, which can change them."], "caution": "Some of these results are doubtful; see the notes after them.", "values": {"gap_slope_with_pressure_meV_per_GPa": -4.6, "gap_slope_with_log_volume_eV": 0.44, "least_direct_gap_slope_with_log_volume_eV": -0.16, "hydrostatic_bulk_modulus_GPa": 93.7}, "structure": {"cell": {"a": 6.331, "b": 11.06, "c": 6.449, "beta": 108.72}, "sites": [["Au", "2e", 0.0715, 0.25, 0.3157], ["Au", "4f", 0.3146, 0.6, 0.6881], ["Sn", "2e", 0.69, 0.25, 0.9585], ["P", "2e", 0.2635, 0.25, 0.7146], ["P", "4f", 0.1653, 0.0788, 0.8337], ["P", "4f", 0.2004, 0.5882, 0.2908], ["P", "4f", 0.2812, 0.0917, 0.195]], "relaxed_in": "r²SCAN", "starting_structure": "a calculated one from the Materials Project"}, "ground_state": {"method": "r²SCAN", "program": "dft", "energy_above_hull_meV_per_atom": 0, "band_gap_eV": 0.12, "band_gap_with_spin_orbit_eV": 0.14, "magnetic_order": "none"}, "notes_on_the_results": {"notes": ["With 1% less and more volume (steps of 0.01 in ln V), and the shape and atoms relaxed, the pressure changes by +0.96 and −0.91 GPa, which is a bulk modulus of 93.7 GPa. Each 1% of volume changes a by 0.32%, b by 0.39% and c by 0.30%, and the angles too.", "The r²SCAN gap changes by −4 meV when squeezed and by +5 meV when stretched, so dE/d ln V is 0.44 eV and dE/dP is −4.6 meV per GPa.", "The least direct gap changes by +2 meV when squeezed and by −1 meV when stretched, so its dE/d ln V is −0.16 eV and its dE/dP is 1.7 meV per GPa.", "A slope of under 1 eV in the volume is within the method's error, so even its sign is unsure.", "The remaining notes are on the crystal's structure and ground state.", "In r²SCAN, a gap as narrow as this crystal's is often half the real one, or less."]}, "run_times": {"this_property": ["r²SCAN relaxation in a fixed cell, 7 runs (22 atoms, 108 k-points): from 16 s (1 step) to 44 s (5 steps) on 16 vCPUs (AMD EPYC), summing to 3.5 min.", "r²SCAN single point with band energies, 3 runs (22 atoms, 48 k-points): from 19 s (bands at 117 k-points) to 31 s (bands at 127 k-points) on 16 vCPUs (AMD EPYC), summing to 77 s.", "Together these used 77 vCPU-minutes."]}}